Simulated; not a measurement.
{"formula": "Sn2VBr6", "space_group": "P2_1/c", "property": "relaxed structure and formation energy", "method": {"name": "r²SCAN+U+rVV10 (U = 1 eV on V)", "program": "dft", "known_error": "On oxides and halides with a U in our tests, it missed measured formation enthalpies by 0.03 eV per atom and volumes by 2% on average. Its competing phases and elements may have used any of our builds. Put on one zero, their energies agreed within 0.13 meV per atom in nine of ten, but about one magnetic run in fifty ended in another state."}, "notes": ["A learned potential took the relaxation's first steps, and DFT finished it. No distortion of lower symmetry was looked for, except any that an order of spins or orbitals brings, so the crystal may be unstable against one.", "The values with spin–orbit coupling rest on a further run, with no atom moved and the spins started along c. All the others leave it out.", "The hull is built from a list of measured and predicted phases of these elements, in the same method. Most of those were relaxed by a learned potential and then loosely by DFT, which in a few left the potential's cell as it was.", "The energies of the metals with a U, and of O₂, F₂ and Cl₂, each have a shift that is fitted to measured formation enthalpies.", "A label such as Br1 counts that element's sites, in the structure's order.", "Our list of phases has no other structure of this formula, so none was compared.", "In our tests on five chlorides and bromides, the gap in r²SCAN with a U was up to 1.5 eV too narrow.", "r²SCAN+U+rVV10 can choose the wrong magnetic order, or give one to a crystal that really has none."], "caution": "Some of these results are doubtful; see the notes after them.", "values": {"formation_energy_eV_per_atom": -0.949, "energy_above_hull_meV_per_atom": 9, "band_gap_eV": 1.94, "gap_is_direct": false, "least_direct_gap_eV": 2.02, "density_g_per_cm3": 4.73, "volume_Å3_per_atom": 29.94, "magnetic_order": "ferromagnetic", "kind_of_order_is_decided_in_this_method": false, "net_moment_μB_per_formula_unit": 3.0, "formation_energy_with_spin_orbit_eV_per_atom": -0.94, "band_gap_with_spin_orbit_eV": 1.91, "dimensions_of_bonding": 3, "is_polar": false, "nearest_neighbours_Å": {"V–Br": 2.63, "Sn–Br": 2.76}, "neighbours": {"Sn": "6 Br at 2.76 to 3.48 Å [2 more Br at 3.78 to 3.87 Å]", "V": "6 Br (2 at 2.63, 2 at 2.65 and 2 at 2.66 Å) [VBr₆ octahedron]", "Br1": "1 V at 2.63 Å and 2 Sn at 2.79 and 3.30 Å", "Br2": "1 V at 2.66 Å and 1 Sn at 2.76 Å (V–Br–Sn 95°)", "Br3": "1 V at 2.65 Å and 3 Sn (1 at 2.83, 1 at 3.16 and 1 at 3.48 Å)"}, "shortest_distances_of_other_pairs_Å": {"Sn–V": 3.99}, "lowest_mixture_of_other_formulas": [{"formula": "SnBr2", "space_group": "Pnma", "share_of_atoms": 0.667, "formation_energy_eV_per_atom": -0.832, "structure_is_from": "the Materials Project"}, {"formula": "VBr2", "space_group": "P-3m1", "share_of_atoms": 0.333, "formation_energy_eV_per_atom": -1.209, "structure_is_from": "the Materials Project"}], "energy_above_that_mixture_meV_per_atom": 9}, "structure": {"cell": {"a": 6.884, "b": 7.871, "c": 11.989, "beta": 123.94}, "sites": [["Sn", "4e", 0.3313, 0.147, 0.798], ["V", "2a", 0, 0, 0], ["Br", "4e", 0.1507, 0.0247, 0.255], ["Br", "4e", 0.2293, 0.7075, 0.0583], ["Br", "4e", 0.3642, 0.1758, 0.0434]], "relaxed_in": "r²SCAN+U+rVV10 (U = 1 eV on V)", "before_relaxation": {"source": "a calculated one from the Alexandria database", "space_group": "P2_1/c", "cell": {"a": 7.079, "b": 8.189, "c": 12.346, "beta": 124.82}, "sites": [["Sn", "4e", 0.3232, 0.144, 0.8007], ["V", "2a", 0, 0, 0], ["Br", "4e", 0.1536, 0.0329, 0.2493], ["Br", "4e", 0.2354, 0.7256, 0.0598], ["Br", "4e", 0.351, 0.1687, 0.0392]]}}, "notes_on_the_results": {"notes": ["The lowest orders that were compared lie within 1 meV per magnetic atom of each other, so in this method the crystal would order only below about 10 K, if at all, unless other pairs of spins couple more strongly.", "Through its 6 Br, Sn shares edges with 1 Sn and 3 V, and corners with 6 Sn (Sn–Br–Sn 98 to 160°). Through its 6 Br, V shares edges with 6 Sn.", "The formation energy is relative to grey Sn, V's fitted energy and solid Br₂.", "The magnetic order is undecided, since the lowest states are too close to rank with confidence.", "The gap depends on the order: in r²SCAN+U+rVV10 and on the same k-points, another state, with opposed spins and no net moment, has a gap that is 0.05 eV wider.", "Occupations of the d shells' natural orbitals, out of 1 for each spin, with U = 1 eV on V: V, majority 0.99 × 2, 0.98, 0.18, 0.17 and minority 0.14, 0.13, 0.03 × 3.", "The band gap runs from the top of the valence bands at the zone-boundary point k = (0, 0.5, 0.5) in the majority spin to the bottom of the conduction bands at the zone-boundary point k = (0.5, 0, 0) in the other. The least direct gap within one spin lies at a point near k = (0.33, 0, 0). Here k is in the reciprocal axes of the conventional cell."]}, "run_times": {"relaxation_and_ground_state": ["The learned potential PET-OMat, first guess at the structure, which DFT may not use (18 atoms): 7 s on 4 vCPUs (AMD EPYC).", "r²SCAN+U+rVV10 single point, 12 runs (spin-polarised): from 8 s (18 atoms, 24 k-points, light settings) to 34 s (18 atoms, 72 k-points) on 16 vCPUs, summing to 3.1 min.", "r²SCAN+U+rVV10 single point (18 atoms, 24 k-points, light settings): 29 s on 4 vCPUs (Intel Xeon).", "r²SCAN+U+rVV10 relaxation (18 atoms, 24 k-points, spin-polarised, 8 steps): 24 s on 16 vCPUs (Intel Xeon).", "r²SCAN+U+rVV10 single point with band energies, 4 runs (18 atoms, spin-polarised): from 20 s (72 k-points, bands at 15 k-points) to 57 s (72 k-points, bands at 47 k-points) on 16 vCPUs (Intel Xeon), summing to 2.4 min.", "r²SCAN+U+rVV10+SOC single point with band energies (18 atoms, 12 k-points, bands at 19 k-points): 29 s on 16 vCPUs (AMD EPYC).", "Together these used 1.7 vCPU-hours."]}}